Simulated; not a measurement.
{"formula": "Li4NCl", "space_group": "R-3m", "property": "lattice thermal conductivity", "of": {"temperature_K": 300}, "method": {"name": "the phonons' Boltzmann equation with three-phonon, four-phonon and isotope scattering, and wave-like tunnelling between branches, on forces from r²SCAN", "program": "The DFT code, phono3py 4.13 and FourPhonon 1.3, with our own scripts for the force constants", "known_error": "In our test of r²SCAN near 300 K on 7 crystals with such strongly damped phonons, it was typically a factor of 1.4 from the measured value, and mostly too low."}, "notes": ["The crystal is taken as perfectly ordered, and any mixing of its elements on one kind of site, as in a solid solution, would usually lower the conductivity, and greatly if their masses differ widely.", "The conductivity is a mean over directions, for the perfect lattice as it is at 0 K, whether or not that survives to this temperature.", "The force constants were fitted to the forces in 124 randomly displaced supercells, with Born charges found by perturbation theory with r²SCAN.", "The strongest bonds set the cubic forces' share, which says little of a loosely held atom.", "The carriers' medians are weighted by the heat that each mode carries, and that of the free path needn't be the product of the other two. These medians follow whichever modes still carry the heat, so more scattering can raise them.", "Branches are counted from the lowest at each wavevector.", "The phonons' mesh has 2,025 wavevectors, and a listed mode's share of the heat is that of all its equivalent wavevectors together. The modes nearest Γ also stand for the longer waves that the mesh misses, so their shares, and those of the lowest frequencies, depend on the mesh.", "Tunnelling between branches is in the conductivity, and is left out of the shares of the heat and of the medians.", "The grains' walls are taken to scatter every phonon. The values by axis within one grain have the bulk crystal's tunnelling.", "An element's sites are numbered in the order in which the structure lists them.", "Wavevectors q are in the reciprocal axes of the conventional cell.", "The remaining notes are on the crystal's structure and ground state.", "The gap in r²SCAN is typically 20 to 30% too narrow, by our tests."], "caution": "Some of these results are doubtful; see the notes after them.", "values": {"conductivity_W_per_m_K": 3.4, "conductivity_by_axis_W_per_m_K": {"a": 3.8, "b": 3.8, "c": 2.8}, "isotopically_pure_conductivity_W_per_m_K": 3.5, "conductivity_in_100_nm_grains_W_per_m_K": 2.9, "conductivity_by_axis_within_one_100_nm_grain_W_per_m_K": {"a": 3.2, "b": 3.2, "c": 2.1}, "frequency_below_which_heat_is_carried_in_100_nm_grains_cm-1": {"50%": 117, "90%": 342}, "percent_of_heat_by_the_lowest_three_branches_in_100_nm_grains": 69, "lattice_thermal_diffusivity_mm2_per_s": 1.3, "isochoric_heat_capacity_MJ_per_m3_K": 2.59, "heat_carriers": {"median_free_path_nm": 7.3, "median_speed_km_per_s": 3.8, "median_lifetime_ps": 2.1, "percent_of_heat_capacity_that_carries_half_the_heat": 1.5}, "frequency_below_which_heat_is_carried_cm-1": {"50%": 92, "90%": 303}, "percent_of_heat_by_frequency_cm-1": {"0 to 50": 21, "50 to 100": 32, "100 to 150": 18, "150 to 200": 12, "200 to 250": 3, "250 to 300": 3, "300 to 350": 2, "350 to 400": 2, "400 to 450": 1, "over 450": 5}, "percent_of_heat_by_branch": {"1": 18, "2": 27, "3": 29, "4": 4, "5": 4, "6": 3, "7 to 18": 15}, "modes_that_carry_the_most_heat": [{"branch": 3, "at": "q = (1/15, 0, 0)", "equivalent_wavevectors": 6, "frequency_cm-1": 52, "speed_km_per_s": 7.0, "lifetime_ps": 10, "percent_of_heat": 5.3}, {"branch": 3, "at": "q = (0, 0, 1/3)", "equivalent_wavevectors": 2, "frequency_cm-1": 38, "speed_km_per_s": 6.6, "lifetime_ps": 36, "percent_of_heat": 4.5}, {"branch": 2, "at": "q = (1/15, 0, 0)", "equivalent_wavevectors": 6, "frequency_cm-1": 32, "speed_km_per_s": 4.4, "lifetime_ps": 19, "percent_of_heat": 3.9}, {"branch": 2, "at": "q = (0, 1/15, 1/3)", "equivalent_wavevectors": 6, "frequency_cm-1": 40, "speed_km_per_s": 4.3, "lifetime_ps": 21, "percent_of_heat": 3.3}, {"branch": 3, "at": "q = (1/15, 0, 1/3)", "equivalent_wavevectors": 6, "frequency_cm-1": 61, "speed_km_per_s": 6.4, "lifetime_ps": 6.9, "percent_of_heat": 2.4}, {"branch": 1, "at": "q = (1/15, 0, 1/3)", "equivalent_wavevectors": 6, "frequency_cm-1": 40, "speed_km_per_s": 4.3, "lifetime_ps": 14, "percent_of_heat": 2.3}, {"branch": 1, "at": "q = (0, 1/15, 1/3)", "equivalent_wavevectors": 6, "frequency_cm-1": 38, "speed_km_per_s": 4.1, "lifetime_ps": 14, "percent_of_heat": 2.1}, {"branch": 1, "at": "q = (1/15, 0, 0)", "equivalent_wavevectors": 6, "frequency_cm-1": 27, "speed_km_per_s": 3.9, "lifetime_ps": 10, "percent_of_heat": 1.7}], "heat_capacity_weighted_anharmonic_linewidth_percent_of_frequency": 5.4, "cubic_forces_at_classical_thermal_displacements_percent_of_harmonic": 21, "four_phonon_percent_of_heat_carrying_phonons_scattering": 12, "tunnelling_percent_of_conductivity": 12}, "structure": {"cell": {"a": 3.625, "c": 19.713}, "sites": [["Li", "6c", 0, 0, 0.0966], ["Li", "6c", 0, 0, 0.3443], ["N", "3a", 0, 0, 0], ["Cl", "3b", 0, 0, 0.5]], "relaxed_in": "r²SCAN", "starting_structure": "a calculated one from the Materials Project"}, "ground_state": {"method": "r²SCAN", "program": "dft", "energy_above_hull_meV_per_atom": 0, "magnetic_order": "none"}, "notes_on_the_results": {"notes": ["The conductivity would be 13% higher without four-phonon scattering, and 1% lower in the relaxation-time approximation.", "Our own correction for the longest sound waves, which phono3py's mesh samples poorly, gives 10% of the conductivity.", "Tunnelling isn't calculated again for the mean values without four-phonon scattering, with one isotope of each element and in grains, but is held at 0.40 W/(m K).", "By the fitted force constants, the lowest optical mode at Γ is 138 cm⁻¹, moving the atoms mostly perpendicular to c, with 52% of its kinetic energy on Cl, 25% on Li (21% on Li2) and 23% on N; and the lowest mode of the waves that double the cell, at q = (0, 0, 3/2), is 91 cm⁻¹, moving the atoms mostly perpendicular to c, with 94% of its kinetic energy on Cl.", "At 300 K its phonons are strongly damped. Heat then also shifts their frequencies, which is left out, and can change the value by a third or more.", "A separate calculation of its harmonic spectrum, by frozen waves, found no imaginary mode at its own wavevectors."]}, "run_times": {"this_property": ["Drawing of randomly displaced supercells: 1 s on 4 vCPUs (AMD EPYC).", "r²SCAN single point, 128 runs: from 4 s (18 atoms, 2×2×2 k-mesh) to 13 s (30 atoms, 16 k-points) on 4 vCPUs (AMD EPYC), summing to 16 min.", "r²SCAN DFPT permittivity and Born charges with their ground state (6 atoms, 242 k-points, further k-points of its own for the field's response): 11 s on 4 vCPUs (AMD EPYC).", "phono3py and FourPhonon, phonon Boltzmann transport with three-phonon scattering and randomly sampled four-phonon processes, after a fit of force constants to given forces (6 atoms, 2,025 three-phonon q-points): 3.4 min on 16 vCPUs (Intel Xeon).", "Together these used 2.0 vCPU-hours."]}}